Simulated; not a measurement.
{"material": "TiCu₂Al on 3C-SiC(110)", "family": "contacts to silicon carbide", "design": {"semiconductor": "3C-SiC", "face": "(110)", "contact": "TiCu2Al"}, "name": "TiCu₂Al on 3C-SiC(110)", "semiconductor": "3C-SiC", "semiconductor_face": "(110)", "contact": "TiCu2Al", "contact_structure": "relaxed from COD 1541231", "contact_space_group": "Fm-3m", "spin": "none, so any magnetic order is left out", "terminating_element": null, "segregated_element": null, "method": "Periodic cells of alternating semiconductor and contact, each with two interfaces and its own orientation of the contact, which takes the strain. The learned potential PET-MAD chose each cell's endings and arrangement. Our DFT code then relaxed all but the semiconductor's middle in r²SCAN (PAW, 480 eV). A barrier joins r²SCAN's Fermi level to the bulk's HSE06 band edges through the electrostatic potential in that middle, with spin–orbit coupling in the valence edge. It and the interface energy are means of the cell's two interfaces. The interface energy is against the bulk semiconductor and the strained contact, whose strain energy is the learned potential's, at the chemical potentials given, which are in the middle of any range that is left free, and against the pure element for any added atoms. That with no reservoir has each cell at the potentials that favour it least, of those that the two crystals allow. A relaxation has settled once its forces are under 0.12 eV/Å and the next step promises under 0.03 eV, or once they are under 0.35 eV/Å and two steps have gained under 0.03 eV.", "check_against_measurements": {"summary": "This method failed its comparison with measurements on such contacts. Against 8 published barriers of cleanly laid or reacted contacts on bare 6H-SiC, it was 0.39 eV off (root mean square), and 0.18 eV too high on average. Seven more, on oxygen-covered 3C-SiC, were 0.71 eV too low. Over all 15, the difference between two contacts was 0.51 eV off, which is worse than the 0.41 eV of predicting none, and had the right sign in only 12 of 23 pairs that differ by 0.2 eV or more. Most compounds, and interface energies, are unchecked. The calculated gaps are 0.11 to 0.14 eV under the measured ones in Hara's thesis (Kyoto University). So these values are this method's, and aren't known to be a real contact's.", "properties": {}}, "notes": ["every interface is clean and at 0 K; the search lets the outer 3 to 4 Å of each crystal mix, which for a reactive metal can take up most or all of the contact, as that may be only 11 Å thick", "the search is short and can miss the lowest arrangement, and the barriers have no image lowering or band bending", "the k-mesh is shifted to leave out the zone's centre, so states at a band's very edge aren't sampled; a negative barrier means that the Fermi level lies in the band, and its size is rough", "VASP supplied the band edges' small steps from the k-mesh to the true extrema, and the spin–orbit shift"], "electron_barrier_eV": 0.7, "hole_barrier_eV": 1.52, "hse06_band_gap_eV": 2.22, "interface_energy_J_per_m2": 1.71, "interface_energy_with_no_reservoir_J_per_m2": 1.86, "values_are": "means over the cells", "cells_without_a_result": 0, "barrier_standard_error_eV": 0.2, "barrier_standard_error_is": "from these cells' scatter", "chemical_potentials_against_the_elements_eV": {"Si": -0.36, "C": -0.36, "Ti": -0.46, "Cu": -0.23, "Al": -0.46}, "cells": [{"contact_face": "(100)", "contact_strains_percent": [2.9, -2.9], "area_angstrom2": 53.6, "formula": "C62Al15Cu24Si60Ti15", "electron_barrier_eV": 0.51, "hole_barrier_eV": 1.72, "interface_energy_J_per_m2": 1.8, "k_mesh": [6, 4, 1], "largest_force_eV_per_angstrom": 0.029, "relaxation_settled": true, "thickest_mixed_layer_angstrom": 0.0, "contact_atoms": 54, "contact_atoms_over_3.6_angstrom_from_the_semiconductors": 34, "structure_from_the_learned_potential": {"lattice_angstrom": [[-6.157, 0.0, 0.0], [-3.079, -8.707, 0.0], [3.081, 2.897, 37.456]], "species": ["Ti", "Ti", "Al", "Ti", "Al", "Al", "Cu", "Cu", "Cu", "Cu", "Cu", "Cu", "Al", "Al", "Ti", "Al", "Ti", "Ti", "C", "C", "C", "C", "C", "Si", "Si", "Si", "Si", "Si", "Si", "Si", "C", "Si", "C", "C", "C", "C", "C", "C", "C", "Si", "Si", "Si", "Si", "Si", "C", "Si", "C", "Si", "C", "Si", "C", "Si", "C", "Si", "C", "Si", "C", "Si", "C", "Si", "C", "Si", "C", "Si", "C", "Si", "C", "Si", "C", "Si", "C", "Si", "C", "Si", "C", "Si", "C", "Si", "C", "Si", "C", "Si", "C", "Si", "C", "Si", "C", "Si", "C", "Si", "C", "Si", "C", "Si", "C", "Si", "C", "Si", "C", "Si", "C", "Si", "C", "Si", "C", "Si", "C", "Si", "Si", "C", "C", "C", "Si", "Si", "C", "C", "Si", "Si", "Si", "C", "Si", "C", "C", "C", "C", "C", "Si", "Si", "C", "Si", "Si", "Si", "Si", "Si", "Si", "C", "C", "C", "C", "C", "Ti", "Ti", "Al", "Ti", "Al", "Al", "Cu", "Cu", "Cu", "Cu", "Cu", "Cu", "Al", "Al", "Ti", "Al", "Ti", "Ti", "Cu", "Cu", "Cu", "Cu", "Cu", "Cu", "Ti", "Ti", "Ti", "Al", "Al", "Al", "Cu", "Cu", "Cu", "Cu", "Cu", "Cu"], "cartesian_positions_angstrom": [[-1.612, -3.773, -15.022], [-4.65, -6.726, -14.975], [-4.636, -3.794, -14.994], [-4.653, -0.876, -14.945], [-7.732, -6.702, -14.976], [-1.575, -0.869, -14.958], [-6.207, -5.221, -13.635], [-3.116, -5.295, -13.527], [-6.206, -2.341, -13.52], [-3.083, -2.315, -13.488], [-6.206, -8.137, -13.433], [-3.12, -8.122, -13.437], [-1.546, -3.765, -12.053], [-4.652, -0.964, -11.985], [-4.621, -3.832, -11.986], [-4.763, -6.69, -11.886], [-7.705, -6.598, -11.86], [-1.56, -0.951, -11.832], [-6.194, -5.215, -11.557], [-4.62, -7.694, -10.095], [-1.534, -3.182, -10.037], [-7.705, -7.588, -10.003], [-4.633, -3.266, -9.996], [-9.196, -8.704, -9.971], [-6.211, -8.704, -9.968], [-3.061, -4.281, -9.935], [-6.192, -4.308, -9.913], [-4.619, -6.571, -8.531], [-1.543, -2.139, -8.496], [-7.696, -6.534, -8.476], [-3.083, -5.465, -8.483], [-4.617, -2.18, -8.474], [-6.15, -5.465, -8.46], [-6.145, -1.092, -8.446], [-3.094, -1.09, -8.441], [-1.54, -3.267, -6.957], [-4.618, -7.62, -6.952], [-4.618, -3.271, -6.932], [-7.698, -7.612, -6.926], [-3.082, -4.357, -6.93], [-6.154, -4.358, -6.92], [-3.074, -8.706, -6.917], [-6.162, -8.703, -6.915], [-7.696, -6.529, -5.385], [-6.158, -1.092, -5.386], [-4.617, -6.532, -5.397], [-3.078, -1.09, -5.386], [-4.617, -2.179, -5.388], [-6.156, -5.443, -5.388], [-1.54, -2.181, -5.396], [-3.079, -5.443, -5.392], [-6.157, -4.354, -3.848], [-7.696, -7.619, -3.848], [-3.079, -4.354, -3.848], [-4.618, -7.619, -3.848], [-3.079, 0.0, -3.848], [-4.618, -3.265, -3.848], [0.0, 0.0, -3.848], [-1.539, -3.265, -3.848], [-4.618, -2.177, -2.309], [-6.157, -5.442, -2.309], [-1.539, -2.177, -2.309], [-3.079, -5.442, -2.309], [-4.618, -6.531, -2.309], [-3.079, -1.088, -2.309], [-7.696, -6.531, -2.309], [-6.157, -1.088, -2.309], [-3.079, 0.0, -0.77], [-4.618, -3.265, -0.77], [0.0, 0.0, -0.77], [-1.539, -3.265, -0.77], [-3.079, -4.354, -0.77], [-4.618, -7.619, -0.77], [-6.157, -4.354, -0.77], [-7.696, -7.619, -0.77], [-4.618, -6.531, 0.77], [-3.079, -1.088, 0.77], [-7.696, -6.531, 0.77], [-6.157, -1.088, 0.77], [-1.539, -2.177, 0.77], [-3.079, -5.442, 0.77], [-4.618, -2.177, 0.77], [-6.157, -5.442, 0.77], [-3.079, -4.354, 2.309], [-4.618, -7.619, 2.309], [-6.157, -4.354, 2.309], [-7.696, -7.619, 2.309], [0.0, 0.0, 2.309], [-1.539, -3.265, 2.309], [-3.079, 0.0, 2.309], [-4.618, -3.265, 2.309], [-1.539, -2.177, 3.848], [-3.079, -5.442, 3.848], [-4.618, -2.177, 3.848], [-6.157, -5.442, 3.848], [-7.696, -6.531, 3.848], [-6.157, -1.088, 3.848], [-4.618, -6.531, 3.848], [-3.079, -1.088, 3.848], [-0.001, -0.001, 5.388], [-1.54, -3.267, 5.394], [-3.078, -0.001, 5.388], [-4.618, -3.266, 5.389], [-6.157, -4.354, 5.387], [-7.696, -7.621, 5.388], [-3.079, -4.354, 5.389], [-4.618, -7.619, 5.396], [-7.697, -6.53, 6.925], [-4.617, -2.18, 6.929], [-3.078, -1.091, 6.926], [-6.158, -1.093, 6.926], [-6.158, -5.444, 6.926], [-1.54, -2.182, 6.938], [-4.618, -6.532, 6.942], [-3.078, -5.443, 6.932], [-7.697, -7.616, 8.463], [-6.162, -8.706, 8.457], [-9.231, -8.707, 8.458], [-6.153, -4.36, 8.46], [-4.618, -3.272, 8.471], [-3.082, -4.359, 8.472], [-4.617, -7.624, 8.494], [-1.539, -3.268, 8.499], [-3.093, -1.092, 9.982], [-6.144, -1.095, 9.985], [-6.15, -5.468, 9.999], [-7.695, -6.537, 10.015], [-4.616, -2.182, 10.016], [-3.082, -5.468, 10.022], [-1.542, -2.141, 10.039], [-4.618, -6.574, 10.072], [-6.191, -4.312, 11.453], [-3.059, -4.287, 11.475], [-6.211, -8.708, 11.51], [-9.192, -8.709, 11.512], [-4.631, -3.273, 11.534], [-7.704, -7.589, 11.54], [-1.534, -3.188, 11.578], [-4.618, -7.7, 11.636], [-6.188, -5.219, 13.099], [-1.558, -0.951, 13.372], [-7.699, -6.605, 13.397], [-4.756, -6.691, 13.422], [-4.617, -3.832, 13.526], [-4.645, -0.966, 13.529], [-1.546, -3.771, 13.593], [-3.119, -8.125, 14.974], [-6.197, -8.139, 14.978], [-3.078, -2.319, 15.034], [-6.206, -2.345, 15.062], [-3.111, -5.3, 15.067], [-6.202, -5.226, 15.175], [-1.569, -0.873, 16.501], [-7.731, -6.708, 16.514], [-4.654, -0.881, 16.484], [-4.634, -3.8, 16.537], [-4.644, -6.731, 16.511], [-1.609, -3.778, 16.561], [-6.205, -8.155, 17.992], [-3.122, -5.278, 18.019], [-6.176, -2.333, 17.988], [-3.134, -2.312, 18.004], [-3.098, -8.148, 18.004], [-6.187, -5.256, 18.017], [-4.651, -3.795, 19.496], [-1.573, -0.89, 19.486], [-7.724, -6.702, 19.511], [-4.657, -0.885, 19.504], [-4.661, -6.703, 19.499], [-1.578, -3.798, 19.492], [-3.137, -8.122, 20.989], [-6.182, -5.249, 20.998], [-3.104, -2.346, 20.978], [-6.207, -2.368, 20.981], [-6.172, -8.143, 21.015], [-3.123, -5.255, 20.997]]}, "structure_relaxed_in_r2scan": {"lattice_angstrom": [[-6.157, 0.0, 0.0], [-3.079, -8.707, 0.0], [3.085, 2.896, 37.422]], "species": ["Ti", "Ti", "Al", "Ti", "Al", "Al", "Cu", "Cu", "Cu", "Cu", "Cu", "Cu", "Al", "Al", "Ti", "Al", "Ti", "Ti", "C", "C", "C", "C", "C", "Si", "Si", "Si", "Si", "Si", "Si", "Si", "C", "Si", "C", "C", "C", "C", "C", "C", "C", "Si", "Si", "Si", "Si", "Si", "C", "Si", "C", "Si", "C", "Si", "C", "Si", "C", "Si", "C", "Si", "C", "Si", "C", "Si", "C", "Si", "C", "Si", "C", "Si", "C", "Si", "C", "Si", "C", "Si", "C", "Si", "C", "Si", "C", "Si", "C", "Si", "C", "Si", "C", "Si", "C", "Si", "C", "Si", "C", "Si", "C", "Si", "C", "Si", "C", "Si", "C", "Si", "C", "Si", "C", "Si", "C", "Si", "C", "Si", "C", "Si", "Si", "C", "C", "C", "Si", "Si", "C", "C", "Si", "Si", "Si", "C", "Si", "C", "C", "C", "C", "C", "Si", "Si", "C", "Si", "Si", "Si", "Si", "Si", "Si", "C", "C", "C", "C", "C", "Ti", "Ti", "Al", "Ti", "Al", "Al", "Cu", "Cu", "Cu", "Cu", "Cu", "Cu", "Al", "Al", "Ti", "Al", "Ti", "Ti", "Cu", "Cu", "Cu", "Cu", "Cu", "Cu", "Ti", "Ti", "Ti", "Al", "Al", "Al", "Cu", "Cu", "Cu", "Cu", "Cu", "Cu"], "cartesian_positions_angstrom": [[-1.647, -3.774, -15.003], [-4.66, -6.714, -14.931], [-4.653, -3.782, -14.972], [-4.664, -0.874, -14.966], [-7.731, -6.706, -14.98], [-1.585, -0.86, -14.928], [-6.26, -5.179, -13.638], [-3.1, -5.322, -13.488], [-6.206, -2.346, -13.515], [-3.102, -2.29, -13.5], [-6.267, -8.14, -13.431], [-3.069, -8.123, -13.465], [-1.559, -3.696, -12.046], [-4.672, -1.014, -11.984], [-4.614, -3.864, -11.99], [-4.776, -6.697, -11.9], [-7.687, -6.606, -11.864], [-1.572, -0.83, -11.855], [-6.199, -5.224, -11.56], [-4.609, -7.718, -10.115], [-1.52, -3.2, -10.012], [-7.71, -7.556, -9.982], [-4.623, -3.271, -9.992], [-9.169, -8.704, -9.979], [-6.236, -8.703, -9.988], [-3.05, -4.273, -9.922], [-6.179, -4.307, -9.914], [-4.613, -6.58, -8.541], [-1.538, -2.138, -8.493], [-7.696, -6.522, -8.461], [-3.085, -5.465, -8.478], [-4.617, -2.182, -8.471], [-6.143, -5.467, -8.464], [-6.141, -1.087, -8.446], [-3.094, -1.087, -8.449], [-1.539, -3.267, -6.953], [-4.615, -7.623, -6.956], [-4.618, -3.268, -6.927], [-7.694, -7.611, -6.918], [-3.084, -4.356, -6.93], [-6.15, -4.358, -6.924], [-3.07, -8.705, -6.921], [-6.162, -8.705, -6.922], [-7.696, -6.529, -5.384], [-6.157, -1.089, -5.386], [-4.617, -6.533, -5.401], [-3.077, -1.088, -5.386], [-4.617, -2.177, -5.388], [-6.156, -5.443, -5.387], [-1.539, -2.181, -5.396], [-3.078, -5.442, -5.391], [-6.157, -4.354, -3.848], [-7.696, -7.619, -3.848], [-3.079, -4.354, -3.848], [-4.618, -7.619, -3.848], [-3.079, 0.0, -3.848], [-4.618, -3.265, -3.848], [0.0, 0.0, -3.848], [-1.539, -3.265, -3.848], [-4.618, -2.177, -2.309], [-6.157, -5.442, -2.309], [-1.539, -2.177, -2.309], [-3.079, -5.442, -2.309], [-4.618, -6.531, -2.309], [-3.079, -1.088, -2.309], [-7.696, -6.531, -2.309], [-6.157, -1.088, -2.309], [-3.079, 0.0, -0.77], [-4.618, -3.265, -0.77], [0.0, 0.0, -0.77], [-1.539, -3.265, -0.77], [-3.079, -4.354, -0.77], [-4.618, -7.619, -0.77], [-6.157, -4.354, -0.77], [-7.696, -7.619, -0.77], [-4.618, -6.531, 0.77], [-3.079, -1.088, 0.77], [-7.696, -6.531, 0.77], [-6.157, -1.088, 0.77], [-1.539, -2.177, 0.77], [-3.079, -5.442, 0.77], [-4.618, -2.177, 0.77], [-6.157, -5.442, 0.77], [-3.079, -4.354, 2.309], [-4.618, -7.619, 2.309], [-6.157, -4.354, 2.309], [-7.696, -7.619, 2.309], [0.0, 0.0, 2.309], [-1.539, -3.265, 2.309], [-3.079, 0.0, 2.309], [-4.618, -3.265, 2.309], [-1.539, -2.177, 3.848], [-3.079, -5.442, 3.848], [-4.618, -2.177, 3.848], [-6.157, -5.442, 3.848], [-7.696, -6.531, 3.848], [-6.157, -1.088, 3.848], [-4.618, -6.531, 3.848], [-3.079, -1.088, 3.848], [0.001, -0.002, 5.388], [-1.538, -3.267, 5.393], [-3.076, -0.002, 5.389], [-4.616, -3.265, 5.388], [-6.154, -4.355, 5.388], [-7.695, -7.62, 5.386], [-3.078, -4.355, 5.39], [-4.616, -7.618, 5.397], [-7.693, -6.531, 6.923], [-4.615, -2.179, 6.929], [-3.075, -1.09, 6.927], [-6.155, -1.09, 6.927], [-6.154, -5.444, 6.928], [-1.537, -2.182, 6.938], [-4.615, -6.533, 6.945], [-3.076, -5.444, 6.933], [-7.691, -7.612, 8.458], [-6.159, -8.706, 8.463], [-9.224, -8.707, 8.462], [-6.147, -4.36, 8.465], [-4.615, -3.27, 8.468], [-3.081, -4.357, 8.472], [-4.612, -7.625, 8.499], [-1.536, -3.268, 8.494], [-3.091, -1.089, 9.99], [-6.137, -1.089, 9.987], [-6.139, -5.469, 10.005], [-7.692, -6.524, 10.002], [-4.613, -2.185, 10.012], [-3.081, -5.467, 10.02], [-1.534, -2.138, 10.034], [-4.61, -6.582, 10.083], [-6.174, -4.308, 11.454], [-3.043, -4.274, 11.463], [-6.231, -8.705, 11.53], [-9.165, -8.708, 11.522], [-4.617, -3.275, 11.533], [-7.706, -7.559, 11.523], [-1.515, -3.2, 11.552], [-4.605, -7.719, 11.658], [-6.194, -5.224, 13.102], [-1.564, -0.831, 13.401], [-7.684, -6.608, 13.401], [-4.767, -6.7, 13.445], [-4.613, -3.87, 13.532], [-4.668, -1.021, 13.526], [-1.555, -3.694, 13.586], [-3.054, -8.134, 15.008], [-6.269, -8.144, 14.974], [-3.102, -2.296, 15.041], [-6.197, -2.35, 15.06], [-3.094, -5.321, 15.032], [-6.261, -5.178, 15.18], [-1.578, -0.871, 16.47], [-7.73, -6.707, 16.521], [-4.655, -0.879, 16.52], [-4.648, -3.786, 16.517], [-4.653, -6.722, 16.465], [-1.644, -3.776, 16.546], [-6.179, -8.153, 17.987], [-3.151, -5.274, 17.995], [-6.209, -2.328, 17.974], [-3.131, -2.305, 17.993], [-3.137, -8.149, 17.969], [-6.188, -5.24, 17.968], [-4.659, -3.785, 19.482], [-1.583, -0.886, 19.492], [-7.736, -6.698, 19.475], [-4.672, -0.882, 19.489], [-4.673, -6.692, 19.482], [-1.588, -3.798, 19.478], [-3.133, -8.104, 20.986], [-6.208, -5.248, 20.992], [-3.11, -2.341, 20.993], [-6.224, -2.376, 20.975], [-6.21, -8.132, 21.001], [-3.108, -5.254, 20.968]]}}, {"contact_face": "(110)", "contact_strains_percent": [2.9, 2.9], "area_angstrom2": 53.6, "formula": "C48Al14Cu28Si48Ti14", "electron_barrier_eV": 0.9, "hole_barrier_eV": 1.32, "interface_energy_J_per_m2": 1.61, "k_mesh": [4, 4, 1], "largest_force_eV_per_angstrom": 0.049, "relaxation_settled": true, "thickest_mixed_layer_angstrom": 0.0, "contact_atoms": 56, "contact_atoms_over_3.6_angstrom_from_the_semiconductors": 40, "structure_from_the_learned_potential": {"lattice_angstrom": [[6.157, 4.354, 0.0], [-6.157, 4.354, 0.0], [-1.534, 2.161, 33.483]], "species": ["Ti", "Ti", "Al", "Al", "Cu", "Cu", "Cu", "Cu", "Cu", "Cu", "Cu", "Cu", "Al", "Al", "Ti", "Ti", "Si", "Si", "Si", "Si", "C", "C", "C", "C", "Si", "Si", "C", "C", "C", "C", "Si", "Si", "Si", "C", "Si", "C", "Si", "C", "Si", "C", "Si", "C", "Si", "C", "Si", "C", "Si", "C", "Si", "C", "Si", "C", "Si", "C", "Si", "C", "Si", "C", "Si", "C", "Si", "C", "Si", "C", "Si", "C", "Si", "C", "Si", "C", "Si", "C", "Si", "C", "Si", "C", "Si", "C", "Si", "C", "Si", "C", "Si", "C", "Si", "C", "Si", "C", "Si", "C", "Si", "C", "Si", "C", "Si", "C", "Si", "Si", "C", "C", "C", "C", "Si", "Si", "C", "C", "C", "C", "Si", "Si", "Si", "Si", "Ti", "Ti", "Al", "Al", "Cu", "Cu", "Cu", "Cu", "Cu", "Cu", "Cu", "Cu", "Al", "Al", "Ti", "Ti", "Ti", "Ti", "Cu", "Cu", "Al", "Al", "Cu", "Cu", "Ti", "Ti", "Cu", "Cu", "Al", "Al", "Cu", "Cu", "Ti", "Ti", "Cu", "Cu", "Al", "Al", "Cu", "Cu"], "cartesian_positions_angstrom": [[-3.076, 5.824, -12.684], [3.081, 5.824, -12.684], [0.003, 1.473, -12.65], [0.003, 5.827, -12.65], [-1.565, 3.644, -12.506], [4.592, 3.644, -12.506], [-4.586, 3.643, -12.505], [1.571, 3.643, -12.505], [1.515, 1.432, -10.724], [1.515, 5.786, -10.724], [-1.507, 1.434, -10.723], [-1.507, 5.788, -10.723], [-3.077, 3.763, -10.395], [3.08, 3.763, -10.395], [0.002, 3.582, -10.374], [0.002, 7.936, -10.374], [-1.537, 6.543, -8.457], [-1.538, 2.191, -8.458], [1.538, 2.19, -8.46], [1.536, 6.543, -8.46], [-3.08, 3.232, -8.432], [3.08, 3.233, -8.432], [-0.001, 7.635, -8.392], [-0.001, 3.28, -8.392], [-3.079, 4.346, -6.954], [3.078, 4.346, -6.954], [-1.538, 5.427, -6.933], [1.535, 5.427, -6.934], [-4.622, 5.427, -6.935], [4.62, 5.426, -6.935], [-0.0, 0.005, -6.917], [-0.001, 4.359, -6.918], [1.542, 6.534, -5.391], [0.001, 3.265, -5.378], [-1.54, 6.534, -5.39], [-3.078, 3.268, -5.394], [-1.54, 2.179, -5.391], [3.08, 3.269, -5.394], [1.542, 2.18, -5.391], [0.001, 7.619, -5.377], [-3.079, 4.354, -3.848], [1.539, 5.442, -3.848], [0.0, 0.0, -3.848], [-1.539, 5.442, -3.848], [0.0, 4.354, -3.848], [-1.539, 1.088, -3.848], [3.079, 4.354, -3.848], [1.539, 1.088, -3.848], [-1.539, 6.531, -2.309], [-3.079, 3.265, -2.309], [1.539, 2.177, -2.309], [0.0, 7.619, -2.309], [1.539, 6.531, -2.309], [0.0, 3.265, -2.309], [-1.539, 2.177, -2.309], [3.079, 3.265, -2.309], [-6.157, 4.354, -0.77], [-1.539, 5.442, -0.77], [3.079, 4.354, -0.77], [1.539, 1.088, -0.77], [-3.079, 4.354, -0.77], [1.539, 5.442, -0.77], [0.0, 4.354, -0.77], [-1.539, 1.088, -0.77], [1.539, 2.177, 0.77], [0.0, 7.619, 0.77], [-1.539, 2.177, 0.77], [3.079, 3.265, 0.77], [-1.539, 6.531, 0.77], [-3.079, 3.265, 0.77], [1.539, 6.531, 0.77], [0.0, 3.265, 0.77], [3.079, 4.354, 2.309], [1.539, 1.088, 2.309], [0.0, 4.354, 2.309], [-1.539, 1.088, 2.309], [-6.157, 4.354, 2.309], [-1.539, 5.442, 2.309], [-3.079, 4.354, 2.309], [1.539, 5.442, 2.309], [-1.539, 2.177, 3.848], [3.079, 3.265, 3.848], [1.539, 6.531, 3.848], [0.0, 3.265, 3.848], [1.539, 2.177, 3.848], [0.0, 7.619, 3.848], [-1.539, 6.531, 3.848], [-3.079, 3.265, 3.848], [0.004, 4.356, 5.391], [-1.539, 1.088, 5.377], [-3.079, 4.356, 5.391], [1.54, 5.446, 5.394], [3.077, 4.356, 5.391], [-4.617, 5.445, 5.394], [0.003, 0.002, 5.391], [-1.538, 5.442, 5.377], [-1.539, 2.182, 6.917], [-1.539, 6.535, 6.917], [-0.003, 7.602, 6.934], [-3.076, 3.249, 6.934], [3.082, 3.249, 6.935], [-0.003, 3.249, 6.934], [1.54, 2.168, 6.955], [1.54, 6.522, 6.955], [-1.54, 1.101, 8.39], [-1.54, 5.455, 8.39], [-4.617, 5.408, 8.434], [1.539, 5.408, 8.434], [-0.001, 0.012, 8.458], [-0.001, 4.366, 8.458], [-3.077, 4.365, 8.458], [3.08, 4.366, 8.459], [-1.533, 5.754, 10.372], [-1.533, 1.4, 10.372], [1.547, 1.581, 10.396], [1.547, 5.935, 10.396], [3.117, 3.606, 10.721], [-3.04, 3.606, 10.721], [-0.027, 7.959, 10.722], [-0.027, 3.605, 10.722], [0.038, 5.816, 12.506], [0.038, 1.462, 12.506], [3.058, 5.815, 12.508], [-3.099, 5.815, 12.508], [4.625, 3.643, 12.65], [-1.532, 3.643, 12.65], [1.546, 3.642, 12.679], [-4.611, 3.642, 12.679], [-1.533, 1.469, 14.645], [-1.533, 5.823, 14.645], [-3.031, 3.645, 14.72], [3.126, 3.645, 14.72], [1.547, 1.469, 14.655], [1.547, 5.823, 14.655], [-0.033, 3.644, 14.72], [-0.033, 7.998, 14.72], [-4.611, 3.646, 16.741], [1.546, 3.646, 16.741], [0.023, 1.469, 16.742], [0.023, 5.823, 16.742], [-1.531, 3.645, 16.741], [4.626, 3.645, 16.741], [-3.085, 5.823, 16.743], [3.072, 5.823, 16.743], [-1.532, 1.463, 18.836], [-1.532, 5.817, 18.836], [-3.029, 3.638, 18.763], [3.128, 3.638, 18.763], [1.547, 1.463, 18.828], [1.547, 5.816, 18.828], [-0.033, 3.638, 18.764], [-0.033, 7.992, 18.764]]}, "structure_relaxed_in_r2scan": {"lattice_angstrom": [[6.157, 4.354, 0.0], [-6.157, 4.354, 0.0], [-1.536, 2.193, 33.552]], "species": ["Ti", "Ti", "Al", "Al", "Cu", "Cu", "Cu", "Cu", "Cu", "Cu", "Cu", "Cu", "Al", "Al", "Ti", "Ti", "Si", "Si", "Si", "Si", "C", "C", "C", "C", "Si", "Si", "C", "C", "C", "C", "Si", "Si", "Si", "C", "Si", "C", "Si", "C", "Si", "C", "Si", "C", "Si", "C", "Si", "C", "Si", "C", "Si", "C", "Si", "C", "Si", "C", "Si", "C", "Si", "C", "Si", "C", "Si", "C", "Si", "C", "Si", "C", "Si", "C", "Si", "C", "Si", "C", "Si", "C", "Si", "C", "Si", "C", "Si", "C", "Si", "C", "Si", "C", "Si", "C", "Si", "C", "Si", "C", "Si", "C", "Si", "C", "Si", "C", "Si", "Si", "C", "C", "C", "C", "Si", "Si", "C", "C", "C", "C", "Si", "Si", "Si", "Si", "Ti", "Ti", "Al", "Al", "Cu", "Cu", "Cu", "Cu", "Cu", "Cu", "Cu", "Cu", "Al", "Al", "Ti", "Ti", "Ti", "Ti", "Cu", "Cu", "Al", "Al", "Cu", "Cu", "Ti", "Ti", "Cu", "Cu", "Al", "Al", "Cu", "Cu", "Ti", "Ti", "Cu", "Cu", "Al", "Al", "Cu", "Cu"], "cartesian_positions_angstrom": [[-3.075, 5.798, -12.671], [3.082, 5.798, -12.671], [0.004, 1.448, -12.663], [0.004, 5.802, -12.663], [-1.553, 3.619, -12.471], [4.604, 3.619, -12.471], [-4.596, 3.619, -12.471], [1.56, 3.619, -12.471], [1.516, 1.423, -10.704], [1.516, 5.777, -10.704], [-1.51, 1.423, -10.704], [-1.509, 5.776, -10.704], [-3.075, 3.752, -10.378], [3.082, 3.752, -10.378], [0.003, 3.543, -10.341], [0.003, 7.897, -10.341], [-1.532, 6.553, -8.446], [-1.532, 2.199, -8.446], [1.538, 2.199, -8.447], [1.538, 6.552, -8.447], [-3.076, 3.227, -8.432], [3.082, 3.227, -8.432], [0.003, 7.632, -8.372], [0.003, 3.278, -8.372], [-3.076, 4.349, -6.95], [3.081, 4.349, -6.95], [-1.534, 5.429, -6.932], [1.54, 5.429, -6.932], [-4.618, 5.429, -6.932], [4.622, 5.429, -6.932], [0.002, 0.016, -6.906], [0.003, 4.37, -6.906], [1.542, 6.536, -5.39], [0.002, 3.266, -5.378], [-1.539, 6.536, -5.39], [-3.077, 3.269, -5.393], [-1.539, 2.183, -5.39], [3.08, 3.269, -5.393], [1.543, 2.182, -5.39], [0.002, 7.62, -5.378], [-3.079, 4.354, -3.848], [1.539, 5.442, -3.848], [0.0, 0.0, -3.848], [-1.539, 5.442, -3.848], [0.0, 4.354, -3.848], [-1.539, 1.088, -3.848], [3.079, 4.354, -3.848], [1.539, 1.088, -3.848], [-1.539, 6.531, -2.309], [-3.079, 3.265, -2.309], [1.539, 2.177, -2.309], [0.0, 7.619, -2.309], [1.539, 6.531, -2.309], [0.0, 3.265, -2.309], [-1.539, 2.177, -2.309], [3.079, 3.265, -2.309], [-6.157, 4.354, -0.77], [-1.539, 5.442, -0.77], [3.079, 4.354, -0.77], [1.539, 1.088, -0.77], [-3.079, 4.354, -0.77], [1.539, 5.442, -0.77], [0.0, 4.354, -0.77], [-1.539, 1.088, -0.77], [1.539, 2.177, 0.77], [0.0, 7.619, 0.77], [-1.539, 2.177, 0.77], [3.079, 3.265, 0.77], [-1.539, 6.531, 0.77], [-3.079, 3.265, 0.77], [1.539, 6.531, 0.77], [0.0, 3.265, 0.77], [3.079, 4.354, 2.309], [1.539, 1.088, 2.309], [0.0, 4.354, 2.309], [-1.539, 1.088, 2.309], [-6.157, 4.354, 2.309], [-1.539, 5.442, 2.309], [-3.079, 4.354, 2.309], [1.539, 5.442, 2.309], [-1.539, 2.177, 3.848], [3.079, 3.265, 3.848], [1.539, 6.531, 3.848], [0.0, 3.265, 3.848], [1.539, 2.177, 3.848], [0.0, 7.619, 3.848], [-1.539, 6.531, 3.848], [-3.079, 3.265, 3.848], [0.003, 4.36, 5.388], [-1.538, 1.089, 5.377], [-3.078, 4.36, 5.388], [1.541, 5.446, 5.392], [3.078, 4.36, 5.388], [-4.616, 5.446, 5.392], [0.003, 0.007, 5.388], [-1.538, 5.443, 5.377], [-1.538, 2.194, 6.903], [-1.538, 6.548, 6.903], [-0.001, 7.607, 6.929], [-3.074, 3.253, 6.929], [3.083, 3.253, 6.929], [-0.001, 3.253, 6.929], [1.541, 2.174, 6.947], [1.541, 6.527, 6.947], [-1.537, 1.102, 8.367], [-1.537, 5.456, 8.367], [-4.615, 5.404, 8.428], [1.542, 5.404, 8.428], [-0.002, 0.023, 8.442], [-0.002, 4.377, 8.442], [-3.072, 4.377, 8.442], [3.085, 4.377, 8.442], [-1.535, 5.722, 10.335], [-1.535, 1.368, 10.335], [1.544, 1.576, 10.371], [1.544, 5.93, 10.371], [3.11, 3.6, 10.696], [-3.046, 3.6, 10.696], [-0.022, 7.954, 10.696], [-0.022, 3.6, 10.696], [0.024, 5.799, 12.461], [0.024, 1.446, 12.461], [3.065, 5.799, 12.461], [-3.092, 5.799, 12.461], [4.623, 3.63, 12.651], [-1.534, 3.63, 12.651], [1.545, 3.625, 12.659], [-4.612, 3.625, 12.659], [-1.533, 1.457, 14.669], [-1.533, 5.811, 14.669], [-3.046, 3.63, 14.74], [3.111, 3.63, 14.74], [1.546, 1.457, 14.662], [1.546, 5.811, 14.662], [-0.019, 3.63, 14.74], [-0.019, 7.984, 14.74], [-4.611, 3.637, 16.765], [1.546, 3.637, 16.765], [0.022, 1.46, 16.766], [0.022, 5.814, 16.766], [-1.533, 3.637, 16.766], [4.624, 3.637, 16.766], [-3.087, 5.814, 16.766], [3.07, 5.814, 16.766], [-1.532, 1.461, 18.866], [-1.532, 5.814, 18.866], [-3.047, 3.634, 18.793], [3.11, 3.634, 18.793], [1.546, 1.462, 18.872], [1.546, 5.815, 18.872], [-0.017, 3.634, 18.793], [-0.017, 7.988, 18.793]]}}], "notes_on_the_results": {"notes": ["the search could add or remove atoms at the chemical potentials given, as if from a reservoir, and the interface energy includes what that gained; had the two crystals been their only source, with pure elements left over, the same cells would give 1.86 J/m², or less if those elements reacted in turn"]}, "run_times": ["structure search with the learned potential PET-MAD, 2 runs (152 to 176 atoms): 1,230 to 1,402 s each on 16 vCPUs (AMD EPYC).", "r²SCAN relaxation in our DFT code, 2 runs (152 to 176 atoms): 180 to 207 s each on 16 vCPUs (Intel Xeon).", "r²SCAN single point in our DFT code (176 atoms): 1,631 s on 16 vCPUs (Intel Xeon).", "r²SCAN single point in our DFT code (152 atoms): 158 s on 16 vCPUs (Intel Xeon)."]}